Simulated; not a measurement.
{"material": "Pm-3m TaIr₃(100) on Pm-3m BaMoO₃(100)", "family": "joints between two conductors", "design": {"substrate": "BaMoO3", "film": "TaIr3", "fit": 1}, "method": "One abrupt interface between two stoichiometric slabs in vacuum, at 0 K, with the film strained to the substrate. Indices are on the axes of each space group's standard setting. Each crystal was relaxed beforehand in r²SCAN+rVV10 in VASP. The learned potential PET-MAD ranked its faces and endings, and with D3 chose the arrangement, and but for magnetic metals and some other magnets set the film's thinning and inner displacements and each slab's far face, which DFT holds as they are. r²SCAN+rVV10 in our DFT code (PAW, 480 eV, dipole correction) relaxed up to 6 Å on each side of the interface, and the same atoms of each slab alone, for up to three pairs of endings. The values are those of the pair with the highest work of separation less the cost of its two cuts, which is the potential's less what the bare slabs gain in DFT.", "check_against_measurements": {"summary": "The works were compared with published values for 30 pairs. The 6 pairs of solid elements, whose values rest on estimated surface energies, were 0.27 J/m² off (root mean square), but the 24 of a metal on a carbide, nitride or boride, mostly measured as liquid drops and then raised by 28% (the median by which the solid metals' calculated surface energies exceed their liquids' measured surface tensions), were 1.3 J/m² too high on average, and their differences hardly beat predicting none (1.15 against 1.26 J/m²). The work functions of 41 faces, nearly all of elements, were 0.31 eV off, and 0.11 eV too low on average. Works between other compounds, and the distance, are unchecked. About a fifth of the library was added after this comparison: most of its magnets, ordered alloys and semimetals, every crystal of over 24 atoms, and those with Pr, Nd or a noble gas.", "properties": {"work of separation": {"bar": "missed, with an error in a change of 1.18 J/m², against a bar of 0.45 and 1.44 for predicting no change", "least_change_taken_as_resolved": "1.45 J/m²"}, "contact potential": {"bar": "missed, with an error in a change of 0.41 eV, against a bar of 0.30 and 0.82 for predicting no change", "least_change_taken_as_resolved": "0.45 eV"}}}, "warnings": ["Nothing tests how far the two crystals would react in time, or whether this interface could be grown. Other faces, endings or oxygen contents can give very different values."], "substrate": {"formula": "BaMoO3", "space_group": "Pm-3m", "lattice_lengths_A": [4.03, 4.03, 4.03], "face": "(100)", "cells_in_the_ending": 1, "outer_planes_before_relaxing": "MoO₂, BaO at 2.0 Å", "on_the_relaxed_bare_face": "each element's outermost atom lies at a depth of 0.0 Å for O, 0.1 Å for Mo and 1.9 Å for Ba", "bare_work_function_eV": 3.25}, "film": {"formula": "TaIr3", "space_group": "Pm-3m", "lattice_lengths_A": [3.886, 3.886, 3.886], "face": "(100)", "cells_in_the_ending": 1, "outer_planes_before_relaxing": "TaIr, Ir₂ at 1.9 Å", "on_the_relaxed_bare_face": "each element's outermost atom lies at a depth of 0.0 Å for Ir and 0.1 Å for Ta", "note": "The lattice lengths are the unstrained crystal's, and the bare levels the strained film's.", "bare_work_function_eV": 4.98}, "fit": "1 cell of TaIr₃(100) on 1 of BaMoO₃(100), with [001] along [010], in 16.2 Å² and 27 atoms; the film is strained by +3.7% and +3.7% in the plane and −2.4% along its normal", "values": {"work_of_separation_J_per_m2": 4.23, "shortest_distance_across_A": 2.06, "contact_potential_eV": 1.74}, "standard_errors": {}, "definitions": {"work_of_separation_J_per_m2": "The energy to part the interface into two relaxed slabs, with the film still strained.", "shortest_distance_across_A": "The shortest distance between an atom of the substrate and one of the film.", "contact_potential_eV": "The film's work function less the substrate's, on the bare faces that join."}, "search": ["the learned potential PET-MAD, with D3's dispersion, relaxed 32 placings of 4 pairs of endings, and has a work of separation of 4.40 J/m² for this one", "BaMoO₃ ends, before relaxing and in one cell of its face, in MoO₂, BaO at 2.0 Å", "TaIr₃ ends, before relaxing and in one cell of its face, in TaIr, Ir₂ at 1.9 Å"], "other_endings": ["in the same DFT with TaIr₃ ending in Ir₂, TaIr at 1.9 Å, which ranks 0.69 J/m² behind: contact potential +1.86 eV and work of separation 3.57 J/m², with a bare work function of 5.10 eV for TaIr₃ and Ir–O nearest across (its joined cell's furthest atom, of Mo, moved 0.14 Å)"], "bonding": "shortest distance across 2.06 Å (Ir–O, the film's atom first); contacts within 1.17 times their covalent radii and 0.7 Å of both atoms' shortest: Ir–O 6.2 per nm² at 2.06 Å, Ta–O 6.2 per nm² at 2.09 Å", "structure": {"cell_A": [[4.03, 0.0, 0.0], [0.0, 4.03, 0.0], [0.0, 0.0, 34.56]], "symbols": "Ba O Mo O O Ba O Mo O O Ba O Mo O O Ir Ir Ta Ir Ir Ir Ta Ir Ir Ir Ta Ir", "substrate_atoms": 15, "positions_from_the_learned_potential_A": [[0.0, 4.03, 6.63], [2.02, 2.01, 6.55], [2.01, 2.01, 8.56], [0.0, 2.01, 8.54], [2.02, 4.03, 8.54], [4.03, 4.03, 10.6], [2.02, 2.02, 10.59], [2.01, 2.01, 12.59], [0.0, 2.01, 12.59], [2.02, 4.03, 12.6], [4.03, 4.03, 14.64], [2.01, 2.01, 14.61], [2.01, 2.02, 16.71], [4.03, 2.01, 16.57], [2.01, 0.0, 16.65], [0.0, 0.0, 28.01], [2.01, 2.02, 28.01], [2.01, 0.01, 26.32], [4.03, 2.02, 26.26], [4.03, 0.01, 24.32], [2.01, 2.02, 24.32], [2.01, 0.01, 22.51], [4.03, 2.02, 22.44], [4.03, 0.0, 20.51], [2.01, 2.01, 20.55], [2.01, 0.0, 18.73], [4.03, 2.02, 18.62]], "relaxed_positions_A": [[0.0, 4.03, 6.63], [2.02, 2.01, 6.55], [2.01, 2.01, 8.56], [0.0, 2.01, 8.54], [2.02, 4.03, 8.54], [4.03, 4.03, 10.6], [2.02, 2.02, 10.59], [2.01, 2.01, 12.61], [-0.0, 2.01, 12.61], [2.01, 4.03, 12.61], [4.03, 4.03, 14.68], [2.01, 2.01, 14.66], [2.01, 2.01, 16.74], [4.03, 2.01, 16.58], [2.01, -0.0, 16.69], [0.0, -0.0, 28.0], [2.02, 2.02, 28.01], [2.01, 0.0, 26.31], [4.03, 2.01, 26.25], [4.03, 0.0, 24.32], [2.01, 2.01, 24.32], [2.01, 0.0, 22.52], [4.03, 2.02, 22.44], [4.03, 0.0, 20.54], [2.01, 2.02, 20.54], [2.01, 0.0, 18.78], [4.03, 2.02, 18.63]], "largest_force_eV_per_A": 0.029}, "run_times": ["structure search with the learned potential PET-MAD and D3 (27 atoms): 106 s on 16 vCPUs (AMD EPYC).", "r²SCAN+rVV10 relaxation of a slab in our DFT code, 3 runs (15 to 27 atoms): 93 to 124 s each on 16 vCPUs (AMD EPYC).", "r²SCAN+rVV10 single point of a slab in our DFT code, 3 runs (15 to 27 atoms): 70 to 112 s each on 16 vCPUs (AMD EPYC).", "r²SCAN+rVV10 relaxation of a slab in our DFT code, 2 runs (12 atoms): 21 to 28 s each on 16 vCPUs (AMD EPYC).", "r²SCAN+rVV10 single point of a slab in our DFT code, 2 runs (12 atoms): 13 s each on 16 vCPUs (AMD EPYC)."]}